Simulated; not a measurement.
{"property": "binding of a point defect to a dislocation", "host": "Si", "host_structure": "diamond-cubic", "dislocation": "30° Shockley partial", "burgers_vector": "1/6⟨112⟩, 2.22 Å long", "line": "⟨110⟩", "glide_plane": "{111}", "form": "glide set, with its core atoms paired along the line", "defect": "Rh in place of Si", "series": ["Substitutes for Si, and its vacancy, at the 30° Shockley partial in Si, by defect", "Rh in place of Si at the dislocations of Si, by dislocation", "Substitutional Rh at the 30° Shockley partial in diamond-cubic elements, by host"], "definition": "The defect's energy in the perfect crystal less that at its best place found at the core, each over the same cell without it, so that a positive value means attraction. The defect is defined by the atoms added and removed, and may take any shape. The main value has the Fermi level at the middle of each method's own gap, and on each side the charge that HSE06 makes stable there, among those found. The cores' own bands keep their filling.", "cell": "A periodic cell of 576 atoms, 15.4 Å long along the line, has two straight dislocations of opposite sign, joined by a ribbon of intrinsic stacking fault. Each lies 18 Å from the nearest other, and the cell was strained to cancel its mean stress, except along the line. One dislocation takes the defect.", "method": "Plane-wave PAW DFT in our DFT code, at 0 K, with no vibrations or spin–orbit coupling. Every run has a cutoff of 330 eV (the middle of its fade, and below the program's default for many elements) and Gaussian smearing of 0.01 eV. r²SCAN relaxed the structures, at its own lattice. The values in HSE06 and a dielectric-dependent r²SCAN hybrid (8.5% exact exchange, which is 1/ε∞ in r²SCAN) are single points on those. Each supercell's energy follows our DFT code's search for lower electronic states, magnetic ones included. The reference is a perfect supercell of 576 atoms with the same length along the line. Forces are under 0.02 eV/Å, at the k-point (¼, ¼, ¼). Charged cells have Kumagai and Oba's correction, with r²SCAN's static permittivity (a mean of 11.7), and the two cells are aligned by the potential at the atoms farthest from the cores. A charge counts only where our own test finds its carriers bound to the defect, and not spread through the cell or along a core. A carrier that only a hybrid's own relaxation would trap is missed.", "search": "At the core the learned potential PET-MAD made 79 relaxations, from unlike sites and from random leaps. At each charge of the main search another learned potential relaxed 59 starts. DFT relaxed 10 structures: the lowest of those and some sites picked for their strain or bonding, and at other charges its own lowest and some with a bond opened. The perfect crystal was searched likewise, with 3 in DFT.", "known_errors": "This kind of calculation missed its small check against measurements. In Si, r²SCAN binds neutral O 44% and neutral B 90% more strongly than measured, and neutral Au 53% more weakly, though measurements average over sites. A weaker check of sites, mostly against images of nitride alloys, passed with 9 of 10: in eight cases in GaN, AlN and diamond (four from one experiment) r²SCAN puts the solute on the observed side of the core, as its size alone would, and in GaN it picks the dislocation that gathers more Al, but not the one that gathers more Mg. Binding energies in other hosts, and the charge levels, are unchecked. In 15 repeats, a cell with 1.8 times the atoms changed r²SCAN's binding by 0.025 eV (3%) on average, and by up to 0.08 eV (20%) for a charged dopant in GaAs. In 5, a longer line changed it by 0.016 eV (1%) on average. In 29 random cases, two searches from different seeds, one twice as wide and neither with exchanges of atoms, gave main values within 0.05 eV in 25. For a vacancy and an interstitial in SiC they differed by 0.6 and 0.7 eV (19 and 66%). In 6 cases the energy at some charge differed by over 0.1 eV, so the other charges and the levels are less sure. On 67 bindings in 14 semiconductors, r²SCAN in VASP differed by 0.024 eV (2%) on average, and at most by 0.18 eV (43%), for Cu in InP. That leaves out five in which VASP ended in another spin state, and those in which it gave no value. In 58 tests of r²SCAN, PBEsol and RPBE on small cells, these settings gave forces within 0.5% of those at 600 eV with the default cores.", "charge": {"at_the_core": -1, "in_the_perfect_crystal": 1}, "binding_energy_eV": {"r²SCAN": 0.67, "HSE06": 0.8, "dielectric-dependent r²SCAN hybrid": 0.77}, "agreement": "All find attraction. They span 0.13 eV, or 17% of their mean size.", "by_charge": {"+1": {"r²SCAN at the core": "6 Si at 2.31–2.80 Å, 0.0 μB", "r²SCAN in the perfect crystal": "4 Si at 2.33 Å, 0.0 μB", "binding_eV": {"r²SCAN": 0.23, "HSE06": 0.22}}, "0": {"r²SCAN at the core": "5 Si at 2.30–2.73 Å, 1.0 μB", "r²SCAN in the perfect crystal": "4 Si at 2.31–2.33 Å, 1.0 μB", "binding_eV": {"r²SCAN": 0.57, "HSE06": 0.64}}, "−1": {"r²SCAN at the core": "5 Si at 2.28–2.80 Å, 0.0 μB", "r²SCAN in the perfect crystal": "4 Si at 2.29–2.30 Å, 0.0 μB", "binding_eV": {"r²SCAN": 1.04, "HSE06": 1.11}}}, "charge_levels": {"about": "Transitions between the charges that count, in eV above the perfect crystal's valence edge, so with no shallow, hydrogen-like ones. HSE06 has only the charges that r²SCAN makes stable in or near its gap, at the core or in the crystal. The core's are given only within the window in which the clean core stays neutral, as judged by the clean array's bands and by opening a bond to trap two carriers.", "r²SCAN": {"crystal's_gap": 0.77, "in_the_perfect_crystal": {"+1/0": 0.43, "0/−1": 0.72}, "window": [0.14, 0.73], "at_the_core": {"0/−1": 0.25}, "binding_eV_with_the_Fermi_level_at_the_window's_ends": [0.28, 1.04]}, "HSE06": {"crystal's_gap": 1.15, "in_the_perfect_crystal": {"+1/0": 0.59, "0/−1": 0.88}, "window": [0.16, 1.11], "at_the_core": {"0/−1": 0.41}, "binding_eV_with_the_Fermi_level_at_the_window's_ends": [0.22, 1.11]}}, "by_place": {"about": "r²SCAN's binding at each unlike place that it relaxed, with the charge 0 there and in the perfect crystal.", "columns": ["x from the core's middle (Å)", "y", "the clean site's volume (% over the crystal's)", "nearest atoms", "binding (eV)"], "rows": [[0.4, 0.6, 1.9, "5 Si at 2.30–2.73 Å", 0.57], [-0.2, 0.7, 1.1, "4 Si at 2.28–2.44 Å", 0.43], [-1.7, -0.1, 8.3, "4 Si at 2.32–2.36 Å", 0.37], [-1.0, 3.7, -5.0, "4 Si at 2.28–2.33 Å", 0.27], [-9.5, -8.9, 0.1, "4 Si at 2.31–2.34 Å", 0.03, "between the dislocations"]]}, "structures_in_r²SCAN": {"about": "Of the main states. Atoms are given in Å from the guest, with z along the line, and at the core y normal to {111}. The crystal's nearest neighbours are 2.36 Å apart. A Löwdin charge depends on its basis, and suits only a comparison of the two places.", "clean_core": {"period_ang": 7.7, "in_7.70_ang_of_line": {"rings_of_3_4_5_or_7_atoms": {"5": 3}, "atoms_without_their_four_usual_neighbours": {}}, "shortest_and_longest_bonds_ang": {"Si–Si": [2.31, 2.46]}, "least_and_greatest_bond_angle_deg": [90, 126]}, "at_the_core": {"ang_from_the_core's_middle": 0.7, "side": "the extra half-plane's (compressed)", "clean_site's_Voronoi_volume_percent_over_the_crystal's": 1.9, "clean_site's_neighbours": {"Si": 4}, "electron's_potential_energy_at_the_clean_site_over_the_far_atoms'_eV": 0.03, "nearest_atoms": "5 Si at 2.28–2.80 Å", "ang_off_its_site": 0.42, "host_atoms_that_moved_over_0.3_bonds": 0, "Lowdin_charge_e": 0.18, "moment_added_to_the_cell_muB": 0.0, "charge_correction_eV": 0.07, "atoms": ["Rh 0.00 0.00 0.00", "Si -2.16 -0.63 -0.37", "Si 1.57 -0.72 -1.49", "Si -0.24 2.14 -0.80", "Si -0.40 0.17 2.38", "Si 2.74 0.02 0.57", "Si 1.69 -0.80 2.53", "Si -1.37 3.18 1.04", "Si -2.01 -3.03 -0.14", "Si -3.52 -0.04 1.44", "Si 1.40 -3.10 -1.71", "Si 1.88 3.14 -1.06", "Si -0.29 2.42 2.95", "Si 2.99 2.36 0.82", "Si -3.26 0.01 -2.42", "Si 1.42 -3.14 2.17", "Si -2.29 -0.80 3.34"]}, "in_the_perfect_crystal": {"nearest_atoms": "4 Si at 2.33 Å", "ang_off_its_site": 0.0, "host_atoms_that_moved_over_0.3_bonds": 0, "Lowdin_charge_e": 0.17, "moment_added_to_the_cell_muB": 0.0, "charge_correction_eV": 0.06, "atoms": ["Rh 0.00 0.00 0.00", "Si -2.19 -0.78 0.00", "Si 0.00 2.33 0.00", "Si 1.10 -0.78 1.90", "Si 1.10 -0.78 -1.90", "Si -1.11 3.12 1.93", "Si -3.32 0.01 1.93", "Si -1.12 3.12 -1.93", "Si 2.23 3.12 0.00", "Si -0.01 0.01 3.84", "Si 3.33 0.01 1.91", "Si -3.32 0.01 -1.93", "Si 3.33 0.01 -1.91", "Si -2.20 -3.15 0.00", "Si 1.10 -3.15 1.91", "Si -0.01 0.01 -3.84", "Si 1.10 -3.15 -1.91"]}}, "run_times": ["r²SCAN relaxation of the host alone in the dipole's cell, with a search for lower electronic states, in our DFT code (576 atoms): 293 s on 32 vCPUs (AMD EPYC).", "a search of a defect's sites and shapes, with the learned potential PET-MAD, 2 runs (576 atoms): 221 to 311 s each on 16 vCPUs (AMD EPYC, Intel Xeon).", "r²SCAN relaxation of the defect in the dipole's cell, with a search for lower electronic states, in our DFT code, 10 runs (576 atoms): 641 to 1,768 s each on 32 vCPUs (AMD EPYC, Intel Xeon).", "relaxations with a learned potential, and not DFT, 6 runs (576 atoms): 4 to 10 s each on one shared H100.", "HSE06 single point of the defect in the dipole's cell, with a search for lower electronic states, in our DFT code, 3 runs (576 atoms): 50 to 56 s each on one H200.", "HSE06 single point of the host alone in the dipole's cell, with a search for lower electronic states, in our DFT code (576 atoms): 46 s on one H100.", "r²SCAN relaxation of carriers that the clean core traps, in the dipole's cell, with a search for lower electronic states, in our DFT code, 2 runs (576 atoms): 335 to 360 s each on 32 vCPUs (AMD EPYC).", "dielectric-dependent r²SCAN hybrid single point of the defect in the dipole's cell, with a search for lower electronic states, in our DFT code (576 atoms): 67 s on one H200.", "dielectric-dependent r²SCAN hybrid single point of the host alone in the dipole's cell, with a search for lower electronic states, in our DFT code (576 atoms): 57 s on one H200.", "r²SCAN relaxation of the host alone in the perfect supercell, with a search for lower electronic states, in our DFT code (576 atoms): 321 s on 32 vCPUs (AMD EPYC).", "r²SCAN relaxation of the defect in the perfect supercell, with a search for lower electronic states, in our DFT code, 3 runs (576 atoms): 690 to 1,535 s each on 32 vCPUs (AMD EPYC, Intel Xeon).", "HSE06 single point of the defect in the perfect supercell, with a search for lower electronic states, in our DFT code, 3 runs (576 atoms): 50 to 73 s each on one H200.", "HSE06 single point of the host alone in the perfect supercell, with a search for lower electronic states, in our DFT code (576 atoms): 47 s on one H100.", "dielectric-dependent r²SCAN hybrid single point of the defect in the perfect supercell, with a search for lower electronic states, in our DFT code (576 atoms): 66 s on one H200.", "dielectric-dependent r²SCAN hybrid single point of the host alone in the perfect supercell, with a search for lower electronic states, in our DFT code (576 atoms): 56 s on one H200.", "HSE06 single point of the defect in the dipole's cell, with a search for lower electronic states, in our DFT code (576 atoms): 58 s on one H100."]}